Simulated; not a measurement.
{"material": "A free film of anatase (I4₁/amd) TiO2 with (100) faces, 8 layers of cations thick, in a 2×1 cell, at its crystal's own lattice, with 3 × (O added as a peroxide) on each face of the cell", "series": ["A free film of anatase (I4₁/amd) TiO2 with (100) faces, 8 layers of cations thick, in a 2×1 cell, at its crystal's own lattice, with both faces ended alike. What changes is the ending."], "method": "Plane-wave PAW DFT in VASP 6.6.1, with static nuclei and a 600 eV cutoff, on a neutral periodic film of Ti32O70 with 14 Å of vacuum and a dipole correction. It was cut from the crystal's r²SCAN+rVV10 structure (indexed on a cell of 3.775, 3.775 and 9.530 Å at 90.0°, 90.0° and 90.0°), with a face of 7.549 × 9.530 Å at 90.0°. Energies are on a 2×1 k-mesh that is shifted off Γ. Levels are on a 2×2 one with Γ, which can miss a band's edge, and so are HSE06's energies, as differences from r²SCAN+rVV10's. One-shot HSE06 is HSE06's energy and levels on r²SCAN+rVV10's orbitals, without self-consistency. There is no vibrational energy, substrate or electrode. The learned potential PET-MAD, with an electrostatic term of ours, relaxed 574 arrangements of a face on 1 cut of the crystal, with the inside held, and then 48 whole films. With its steps, r²SCAN+rVV10 relaxed 6 structures, and this is the lowest that keeps the phase. The others ended +0.08, +0.17, +0.17, +0.23 and +0.28 eV from it. No larger cell was searched, and no other phase unless the film fell into it. Its cations were cut only as they can be in the face's smallest cell. Every atom was free, with no symmetry. The other functionals' values are single points on that structure and on its crystal's. By our own marks, a film keeps its phase if at most a twentieth of its middle layers' bonds break, as few are new, and as vectors they lie within 0.35 Å of the crystal's on average. A bond that moves by over 1.2 Å counts as broken.", "known_errors": ["We have no measured energy for this sort of ending.", "The crystals' ionisation energies in HSE06, one-shot or self-consistent, against 9 from photoemission on oxides and GaN: 7% off on average (our mark is 10%), and 3 are too large in size; the changes between them are 71% off (mark 50%), and 24 of 27 go the right way. This missed our marks.", "A search with twice the effort, from another seed, found a lower form, by over 0.02 J/m², in 3 of 34 films with an ending or moved ions that keep their phase. The largest gain was 0.09 J/m², or 8% of their mean surface energy.", "The records give the forms so found, but a film with no such start may have missed as much.", "In PBEsol, Quantum ESPRESSO's energies for each area differ from VASP's by 1.1% on average, in 82 of our bare films.", "On average over the 83 of our bare TiO2 films that had both, one-shot HSE06 differs from self-consistent HSE06 by 1.2% in the energy for each area, -0.04 eV (-0.4%) in the ionisation energy and +0.40 eV (+10.1%) in the gap.", "All these functionals put the anatase, brookite and α-PbO₂-type crystals under rutile, but calorimetry has the first two 27 and 7 meV per cation over it (Ranade et al., 2002), so comparisons of TiO2's phases are biased against rutile."], "thickness_at_the_crystal's_density_nm": 1.51, "r²SCAN+rVV10_phase": "Of the 120 bonds that its middle has as cut, it has broken 0, and it has made 0 new. As vectors they lie 0.10 Å from the crystal's. The coordination there is 5.9. So it keeps its phase.", "energies": {"about": "The film's energy over that of its crystal and the gases, for the area of its two faces, so it's their mean. The cell takes up 3 O2, as free molecules at 0 K.", "surface_energy_J_per_m2": {"r²SCAN+rVV10": 1.403, "r²SCAN": 1.295, "PBEsol": 1.057, "LDA": 1.051, "one-shot HSE06": 1.334, "spread_as_percent_of_the_main_value": 25}, "the_compound's_usual_phase": "rutile (P4₂/mnm)", "the_film's_energy_over_that_phase's_crystal_and_the_gases_meV_per_cation": {"r²SCAN+rVV10": 389.3, "r²SCAN": 321.0, "PBEsol": 233.3, "LDA": 259.2, "one-shot HSE06": 283.8}, "its_own_crystal's_part_of_that_meV_per_cation": {"r²SCAN+rVV10": -4.3, "r²SCAN": -42.5, "PBEsol": -63.4, "LDA": -35.8, "one-shot HSE06": -90.5}, "coverage": "4.17 × (O added as a peroxide) per nm²", "energy_of_the_change_from_the_bare_film_eV": {"for": "each (O added as a peroxide)", "r²SCAN+rVV10": 0.649, "r²SCAN": 0.766, "PBEsol": 0.546, "LDA": 0.216, "one-shot HSE06": 0.966, "methods_agree_on_the_sign": "yes"}}, "r²SCAN+rVV10_stress": {"about": "The film's stress beyond its crystal's, as the mean of its two faces. It's positive where a face would shrink, and x is along the cell's first axis.", "surface_stress_N_per_m": {"xx": 0.82, "yy": 0.11, "xy": 0.0}}, "levels_eV": {"the_top's_vacuum_over_the_bottom's": {"r²SCAN+rVV10": 0.0, "r²SCAN": 0.0, "PBEsol": 0.0, "LDA": 0.0}, "about_the_edges": "Against the vacuum beside each face. The film's own edges are its last filled and first empty levels, wherever in the film they lie. The crystal's edges are those of the bulk, placed by the mean potential at the middle layers' cations, so they leave out surface states and confinement.", "the_film's_own_edges": {"r²SCAN+rVV10": {"top": {"ionisation_energy": 6.71, "electron_affinity": 4.81}, "bottom": {"ionisation_energy": 6.71, "electron_affinity": 4.81}, "gap": 1.9}, "one-shot HSE06": {"top": {"ionisation_energy": 7.52, "electron_affinity": 4.0}, "bottom": {"ionisation_energy": 7.52, "electron_affinity": 4.0}, "gap": 3.52}}, "the_crystal's_edges": {"r²SCAN+rVV10": {"top": {"ionisation_energy": 7.65, "electron_affinity": 5.1}, "bottom": {"ionisation_energy": 7.65, "electron_affinity": 5.1}, "gap": 2.55}, "one-shot HSE06": {"top": {"ionisation_energy": 8.35, "electron_affinity": 4.29}, "bottom": {"ionisation_energy": 8.35, "electron_affinity": 4.29}, "gap": 4.06}}, "change_in_the_crystal's_ionisation_energy_from_the_bare_film_as_the_faces'_mean": {"r²SCAN+rVV10": 0.24, "one-shot HSE06": 0.25, "methods_agree_on_the_sign": "yes"}, "a_triplet's_energy_over_this_state_in_r²SCAN+rVV10": "about 2.5. "}, "r²SCAN+rVV10_structure": {"about": "Coordinations are Hoppe's effective ones, with their weighted bond lengths. An anion's charge is Bader's, with its hydrogens'. A face's anions are those down to 1.2 Å under its outer layer of cations.", "space_group_within_0.05_A": "P2", "its_cut_leaves_two_like_faces": true, "the_crystal": {"coordination": 6.0, "bond_A": 1.945, "bader_charge_e": 2.36, "anions": ["8 O on 3 cations at 1.95 Å, -1.18 e"]}, "layers_of_cations_from_the_top": {"coordination": [5.4, 6.0, 5.9, 5.9, 5.9, 5.9, 6.0, 5.4], "bond_A": [1.929, 1.961, 1.941, 1.946, 1.946, 1.941, 1.961, 1.929], "bader_charge_e": [2.27, 2.33, 2.36, 2.36, 2.36, 2.36, 2.33, 2.27]}, "spacings_between_them_A": [1.711, 2.009, 1.796, 1.972, 1.796, 2.009, 1.711], "their_changes_from_the_crystal's_percent": [-9.3, 6.4, -4.8, 4.5, -4.8, 6.4, -9.3], "each_face's_anions_and_any_foreign_ones_inside": {"top": ["2 O on 2 cations at 1.83 Å, -1.02 e", "3 O on 3 cations at 1.98 Å, -1.21 e", "1 O of a peroxide on 1 cation at 1.84 Å, -0.48 e", "3 O of a peroxide on 2 cations at 2.02 Å, -0.55 e", "2 O of a peroxide on 3 cations at 2.15 Å, -0.65 e"], "bottom": ["2 O on 2 cations at 1.83 Å, -1.02 e", "3 O on 3 cations at 1.98 Å, -1.21 e", "1 O of a peroxide on 1 cation at 1.84 Å, -0.48 e", "3 O of a peroxide on 2 cations at 2.02 Å, -0.55 e", "2 O of a peroxide on 3 cations at 2.15 Å, -0.65 e"]}, "cell_A": [[7.549, 0.0, 0.0], [0.0, 9.53, 0.0], [0.0, 0.0, 28.9]], "fractional_positions": {"O": "0.0010 0.5353 0.7569; 0.3380 0.3332 0.7550; 0.7597 0.7103 0.7363; 0.2495 0.7011 0.7361; 0.5095 0.5510 0.7358; 0.5912 0.9508 0.7319; 0.4001 0.9482 0.7308; 0.7574 0.3078 0.7287; 0.1852 0.2896 0.7285; 0.0038 0.9442 0.7278; 0.0013 0.5390 0.7060; 0.4946 0.2001 0.6711; 0.5041 0.7791 0.6644; 0.9958 0.2113 0.6632; 0.2909 0.4536 0.6630; 0.9980 0.7877 0.6621; 0.7194 0.4629 0.6617; 0.7509 0.0449 0.6605; 0.2434 0.0415 0.6581; 0.0019 0.5370 0.6014; 0.5007 0.9543 0.6001; 0.7429 0.2925 0.5986; 0.2511 0.7059 0.5985; 0.2505 0.2908 0.5978; 0.9966 0.9518 0.5975; 0.7513 0.7063 0.5967; 0.5009 0.5426 0.5924; 0.9992 0.2055 0.5342; 0.2504 0.0409 0.5337; 0.7483 0.0407 0.5332; 0.2438 0.4571 0.5327; 0.4984 0.7926 0.5322; 0.4991 0.2076 0.5320; 0.7576 0.4571 0.5320; 0.0022 0.7884 0.5318; 0.0023 0.9608 0.4681; 0.7578 0.2921 0.4679; 0.4992 0.5416 0.4679; 0.4985 0.9566 0.4677; 0.2439 0.2922 0.4673; 0.7483 0.7085 0.4667; 0.2504 0.7083 0.4662; 0.9993 0.5438 0.4658; 0.5012 0.2067 0.4076; 0.7516 0.0430 0.4033; 0.9969 0.7977 0.4024; 0.2506 0.4586 0.4022; 0.2514 0.0435 0.4015; 0.7431 0.4569 0.4014; 0.5009 0.7951 0.3999; 0.0022 0.2124 0.3986; 0.2436 0.7082 0.3418; 0.7511 0.7047 0.3394; 0.7196 0.2866 0.3383; 0.9981 0.9620 0.3379; 0.2913 0.2960 0.3370; 0.9960 0.5384 0.3368; 0.5044 0.9706 0.3356; 0.4949 0.5496 0.3289; 0.0016 0.2108 0.2940; 0.0041 0.8056 0.2721; 0.1854 0.4602 0.2716; 0.7578 0.4419 0.2713; 0.4004 0.8016 0.2691; 0.5915 0.7990 0.2680; 0.5097 0.1988 0.2641; 0.2498 0.0487 0.2640; 0.7599 0.0395 0.2637; 0.3383 0.4167 0.2450; 0.0013 0.2145 0.2431", "Ti": "0.2594 0.4934 0.7262; 0.5032 0.7546 0.7253; 0.0018 0.7545 0.7249; 0.7464 0.4956 0.7236; 0.4987 0.0001 0.6681; 0.7464 0.2507 0.6673; 0.9951 0.9965 0.6662; 0.2426 0.2417 0.6615; 0.2547 0.4986 0.5984; 0.7512 0.4983 0.5957; 0.0010 0.7477 0.5957; 0.5017 0.7480 0.5952; 0.4993 0.9991 0.5354; 0.9991 0.9984 0.5346; 0.7495 0.2488 0.5345; 0.2483 0.2484 0.5319; 0.2483 0.5007 0.4681; 0.7495 0.5003 0.4655; 0.9993 0.7508 0.4653; 0.4994 0.7500 0.4645; 0.5020 0.0013 0.4047; 0.0013 0.0017 0.4043; 0.7516 0.2510 0.4043; 0.2552 0.2508 0.4016; 0.2429 0.5080 0.3386; 0.9953 0.7532 0.3338; 0.7466 0.4989 0.3328; 0.4989 0.7496 0.3318; 0.7466 0.2542 0.2764; 0.0021 0.9953 0.2751; 0.5035 0.9952 0.2747; 0.2596 0.2563 0.2738"}}, "run_times": ["a crystal's r²SCAN+rVV10 relaxation in VASP, with steps from PET-MAD, 2 runs (6 atoms): 218 to 370 s each on 8 vCPUs (AMD EPYC, Intel Xeon).", "a search of the faces with the learned potential PET-MAD, 5 runs (48 to 102 atoms): 170 to 391 s each on 16 vCPUs (Intel Xeon).", "a film's r²SCAN+rVV10 relaxation in VASP, with steps from PET-MAD (48 atoms): 878 s on 16 vCPUs (AMD EPYC).", "a film's r²SCAN+rVV10 relaxation in VASP, with steps from PET-MAD, 6 runs (102 atoms): 1,467 to 1,972 s each on 32 vCPUs (AMD EPYC, Intel Xeon).", "relaxations with the learned potential PET-MAD (102 atoms): 41 s on 8 vCPUs (Intel Xeon).", "a film's single points in VASP, in r²SCAN+rVV10, r²SCAN, PBEsol and the LDA, with Bader's charges by critic2 (102 atoms): 4,056 s on 32 vCPUs (AMD EPYC).", "a film's r²SCAN+rVV10 single point in VASP, as a triplet (102 atoms): 12,386 s on 32 vCPUs (AMD EPYC).", "a film's one-shot HSE06 single point in VASP, after one in r²SCAN+rVV10 (102 atoms): 7,240 s on 32 vCPUs (Intel Xeon).", "a crystal's single points in VASP, in r²SCAN+rVV10, r²SCAN, PBEsol and the LDA, with Bader's charges by critic2, 4 runs (6 to 12 atoms): 139 to 361 s each on 8 vCPUs (AMD EPYC).", "a crystal's one-shot HSE06 single point in VASP, after one in r²SCAN+rVV10 (12 atoms): 344 s on 16 vCPUs (AMD EPYC).", "a crystal's one-shot HSE06 single point in VASP, after one in r²SCAN+rVV10, 3 runs (6 atoms): 133 to 351 s each on 8 vCPUs (AMD EPYC).", "a film's single points in VASP, in r²SCAN+rVV10, r²SCAN, PBEsol and the LDA, with Bader's charges by critic2 (48 atoms): 1,056 s on 16 vCPUs (AMD EPYC).", "a film's one-shot HSE06 single point in VASP, after one in r²SCAN+rVV10 (48 atoms): 1,343 s on 16 vCPUs (Intel Xeon).", "a molecule's r²SCAN+rVV10 relaxation in VASP, with steps from PET-MAD, and its single points in the other functionals (2 atoms): 832 s on 16 vCPUs (AMD EPYC)."]}